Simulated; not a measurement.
{"film": "amorphous HfO₂", "guest": "Zn", "method": "Plane-wave PAW DFT in our DFT code, at Γ, in fixed periodic cells with one added atom of the guest. Many starts were proposed by a learned potential, and r²SCAN found every structure here, with a cutoff of 330 eV, coarse grids and a held total spin. Energies are single points at those structures, with a free spin and the program's search for lower electronic states, in r²SCAN, r²SCAN+rVV10 and PBEsol at 570 eV, and in HSE06 and DD-PBE0 at 510 eV. (The cutoffs are smooth, and the program's warnings quote their upper ends, 10% higher.) Another method may prefer another site, spin or path than r²SCAN's. DD-PBE0 is PBE0 with 1/ε∞ of exact exchange, here 0.23. A full shell with a wide gap was tested for a magnetic state only in r²SCAN. There is no spin–orbit coupling, and no thermal or zero-point term. A cell's highest filled and lowest empty Kohn–Sham levels are given where they lie at the guest, shifted for its images, which can put them outside the gap.", "cells": "The film is modelled by 6 periodic cells, with no surface, which were chosen from 12 for a low energy and a wide gap. First the learned potential PET-MAD-S 1.6 quenched them from the melt at a median rate of about 70 K/ps, with springs to keep hot anions from pairing. r²SCAN, in an earlier build of our DFT code, then aged each by keeping whichever of over 100 local disturbances lowered it, and r²SCAN+rVV10 relaxed it to zero stress. This record uses 4 of them.", "check_against_measurements": "We found no measured energy of solution or charge level to check these against. Ten ions' bonds in silica, two silicate glasses and As₂Se₃ were a mean of 3.7% from those in X-ray absorption, and mostly too long, which missed our mark of 3%. The measured ions have compensating charges nearby, which these lack, and six are in a glass of another composition.", "known_errors": "Cells scatter by a median 0.14 eV, and in 10 trials another seed's first search moved the stablest energy by a mean of 0.15 eV (each about 6% of a typical one), and at worst by 0.65 eV. In cells four times as large, 9 energies at charge +1 moved by a mean of 0.02 eV (about 1%), 16 at +2 by 0.10 eV (2%), and 10 at higher charges by 0.25 eV (5%), and at worst by 0.53 eV. About a tenth of charged sites have a potential that is centred away from the guest, and can be further off. VASP's r²SCAN, at the same structures, differed from 21 energies of solution by a mean of 0.04 eV (1.5%). A search twice as hard found a site over 0.1 eV lower for 16 of 81 charges, and ended that much higher for 3. Real films have rarer and deeper sites, and other defects, than a few small cells do, and their density may differ.", "film_alone": {"atoms_in_a_cell": {"Hf": 36, "O": 72}, "density_g_per_cm3": 9.71, "r²SCAN_permittivity_at_Γ_as_a_median_of_three_cells": {"static": 19.0, "optical": 4.43}, "gap_at_Γ_eV": {"r²SCAN": 4.46, "r²SCAN+rVV10": 4.43, "PBEsol": 3.91, "HSE06": 5.57, "DD-PBE0": 6.14}}, "definitions": "An energy of solution is that of moving one atom from its own crystal (hcp Zn, relaxed in each semilocal method on a dense mesh), or from the vacuum, to the lowest site found in a cell. Any electrons go to or from the middle of that method's gap. A real contact sets another Fermi level, and each eV higher adds the charge × 1 eV, so a negative energy needn't mean that the metal dissolves. A charge is the whole cell's, and needn't be the guest's oxidation state. Its images are corrected by Kumagai and Oba's scheme. Charges from 0 to +2 were tried. A learned potential relaxed over 100 starts in a cell, in its voids and its bonds, and at each charge r²SCAN relaxed the lowest few and some others. In cell 1 r²SCAN also started from low sites found there for Cr, Ru and Ge. In cell 2 r²SCAN also started from low sites found there for Os, V and Co. In cell 3 r²SCAN also started from low sites found there for Ag, Ga and Pd. In cell 4 r²SCAN also started from low sites found there for Mg, In and Mn. The guest replaces no atom, so a slow reaction with the film could end lower. A charge has values only if r²SCAN leaves no loose electron, hole or spin in the film in at least half of the cells, though the film's own bonds may take up or give a pair of electrons. A level under 0 or over the gap lies in a band. Two of the film's atoms count as bonded up to 0.33 Å over their covalent radii's sum, unless both are Si, Ge, B or P and they share two or more N, O or C neighbours. A bond is listed as broken or made only if their distance also changes by over 0.5 Å, and a metal's contacts with metals, Si or Ge aren't listed.", "stablest_charge_at_mid-gap": {"r²SCAN": "+2", "r²SCAN+rVV10": "+2", "PBEsol": "+2", "HSE06": "+2", "DD-PBE0": "+2"}, "its_mean_energy_of_solution_eV": {"from_its_crystal": {"r²SCAN": -0.63, "r²SCAN+rVV10": -0.82, "PBEsol": -0.53}, "from_the_free_atom": {"r²SCAN": -2.1, "r²SCAN+rVV10": -2.5, "PBEsol": -2.11, "HSE06": -2.13, "DD-PBE0": -2.08}}, "mean_charge_levels_over_the_valence_edge_eV": {"r²SCAN": {"+2/0": 3.35}, "r²SCAN+rVV10": {"+2/0": 3.34}, "PBEsol": {"+2/0": 2.96}, "HSE06": {"+2/0": 4.14}, "DD-PBE0": {"+2/0": 4.4}}, "methods_agree_on": {"the_stablest_charge": true, "the_sign_from_its_crystal": true, "the_sign_from_the_free_atom": true}, "by_charge": {"0": {"mean_from_its_crystal_eV": {"r²SCAN": 1.61, "r²SCAN+rVV10": 1.43, "PBEsol": 1.49}, "mean_from_the_free_atom_eV": {"r²SCAN": 0.14, "r²SCAN+rVV10": -0.26, "PBEsol": -0.1, "HSE06": 0.57, "DD-PBE0": 0.58}, "r²SCAN_lowest_sites": {"cell 1": {"from_its_crystal_eV": 2.18, "film's_bonds_changed": {"broken": {"Hf–O": 8}, "made": {"Hf–O": 6}}, "neighbours_Å": "O 1.98, O 2.44, O 2.45, Hf 2.71", "guest's_Bader_charge_e": 0.25, "cell's_moment_μB": 0, "highest_filled_level": {"over_the_film's_valence_edge_eV": 2.31, "share_on_the_guest": 0.44}, "atoms_within_3.6_Å_of_the_guest_xyz": "O 1.44 -1.09 0.80; O 1.09 -0.73 -2.06; O -1.17 -1.83 1.15; Hf -1.49 1.97 -1.12; O 1.35 1.89 1.67; O 0.50 2.29 -1.76; O -1.31 -2.17 -1.66; Hf 0.53 -1.71 2.45; O -2.94 1.01 -0.18; O -0.77 2.96 0.60; O -1.87 0.08 -2.54; O 3.23 0.40 -0.17; Hf 2.75 -1.46 -0.95; Hf -3.05 -1.10 -1.01; Hf -0.74 -3.38 -0.11; Hf 1.24 3.23 -0.07; Hf 1.74 1.09 -2.87"}, "cell 2": {"from_its_crystal_eV": 1.55, "film's_bonds_changed": {"broken": {"Hf–O": 15}, "made": {"Hf–O": 14}}, "neighbours_Å": "O 1.98, O 1.99, O 2.00, O 2.25, O 2.46", "guest's_Bader_charge_e": 1.17, "cell's_moment_μB": 0, "atoms_within_3.6_Å_of_the_guest_xyz": "O 1.89 0.42 -0.38; O 0.41 0.09 1.95; O -1.57 1.23 0.15; O -0.22 -0.92 -2.04; O -1.73 -1.64 0.64; O 0.24 1.93 -1.76; Hf -0.08 -2.11 2.00; Hf -2.99 -0.27 -0.25; Hf 1.78 -0.25 -2.52; Hf 2.52 0.28 1.86; Hf -1.09 -2.70 -1.25; O 2.08 -1.79 1.64; Hf 2.00 2.52 -0.74; O 2.15 2.22 1.53; O -2.66 0.75 -2.15; Hf 1.93 -3.00 -0.10; Hf -1.63 2.60 -1.83"}, "cell 3": {"from_its_crystal_eV": 1.29, "film's_bonds_changed": "none", "neighbours_Å": "O 2.06, O 2.23, Hf 2.89, Hf 2.99", "guest's_Bader_charge_e": 0.29, "cell's_moment_μB": 0, "highest_filled_level": {"over_the_film's_valence_edge_eV": 1.88, "share_on_the_guest": 0.41}, "atoms_within_3.6_Å_of_the_guest_xyz": "O -1.09 -1.47 0.94; O -0.72 0.96 1.88; Hf -1.93 0.88 -1.96; O 1.83 0.48 2.19; O 1.41 -2.56 0.28; O 1.21 2.66 0.22; O -1.60 -1.15 -2.20; Hf 1.40 1.94 -1.80; O 1.10 0.33 -2.83; O -3.07 -0.06 -0.55; O -1.93 2.54 -0.11; Hf -0.47 2.88 1.40; Hf -2.45 -2.08 -0.47; Hf -2.19 -0.41 2.38; O -0.55 2.38 -2.33; Hf 0.64 -2.52 2.25; O 3.13 1.29 -0.82; O -0.39 -1.21 3.34; Hf 2.92 1.77 1.13"}, "cell 4": {"from_its_crystal_eV": 1.42, "film's_bonds_changed": {"broken": {"Hf–O": 17}, "made": {"Hf–O": 14}}, "neighbours_Å": "O 1.96, O 2.16, O 2.43, Hf 2.65, Hf 3.09", "guest's_Bader_charge_e": 0.37, "cell's_moment_μB": 0, "highest_filled_level": {"over_the_film's_valence_edge_eV": 2.34, "share_on_the_guest": 0.38}, "atoms_within_3.6_Å_of_the_guest_xyz": "O -1.17 1.06 -1.15; O 1.30 1.71 -0.20; O 1.89 -0.86 -1.26; Hf 0.80 -2.52 0.23; O -1.28 -0.17 2.44; O -0.76 -2.60 -1.19; O 1.91 -1.61 1.73; Hf -0.44 2.96 -0.65; Hf 0.92 -0.24 2.94; O 1.08 1.72 2.53; Hf 2.80 1.02 -1.51; O -0.78 -2.99 1.43; O -1.87 2.76 0.95"}}}, "+2": {"mean_from_its_crystal_eV": {"r²SCAN": -0.63, "r²SCAN+rVV10": -0.82, "PBEsol": -0.53}, "mean_from_the_free_atom_eV": {"r²SCAN": -2.1, "r²SCAN+rVV10": -2.5, "PBEsol": -2.11, "HSE06": -2.13, "DD-PBE0": -2.08}, "r²SCAN_lowest_sites": {"cell 1": {"from_its_crystal_eV": 0.3, "charge_correction_in_that_eV": 0.36, "film's_bonds_changed": "none", "neighbours_Å": "O 1.85, O 1.93, O 1.95, O 2.00", "guest's_Bader_charge_e": 1.3, "cell's_moment_μB": 0, "atoms_within_3.6_Å_of_the_guest_xyz": "O -0.60 -1.40 1.04; O -0.57 1.82 -0.29; O 1.17 -0.79 -1.34; O 1.74 0.57 0.83; O -2.80 -0.14 0.36; O -1.36 -1.72 -1.92; Hf 0.98 2.50 1.20; Hf 2.59 0.85 -1.32; Hf -2.16 -2.12 0.02; O -0.80 2.03 2.20; Hf 0.03 -0.58 -3.06; Hf -2.35 1.87 0.85; O 0.91 1.30 -2.72; Hf 0.72 -1.82 2.47; O 2.11 -2.29 0.87; O 1.92 2.81 -0.63; O -0.23 -0.24 3.47"}, "cell 2": {"from_its_crystal_eV": -1.57, "charge_correction_in_that_eV": 0.23, "film's_bonds_changed": {"broken": {"Hf–O": 31}, "made": {"Hf–O": 36}}, "neighbours_Å": "O 1.94, O 1.94, O 2.09, O 2.12, O 2.19, O 2.43", "guest's_Bader_charge_e": 1.39, "cell's_moment_μB": 0, "highest_filled_level": {"over_the_film's_valence_edge_eV": -0.28, "share_on_the_guest": 0.13}, "atoms_within_3.6_Å_of_the_guest_xyz": "O 1.17 -1.26 0.90; O -1.24 0.82 -1.26; O -0.47 1.48 1.40; O 1.29 1.64 -0.33; O -1.51 -1.31 0.90; O 0.49 -1.56 -1.79; Hf -0.34 2.82 -1.18; Hf -0.13 -2.28 2.18; Hf -3.17 0.19 -0.62; Hf 1.15 2.65 1.61; Hf 1.57 -2.98 -0.57; O -3.04 0.98 1.31; O -0.38 -0.58 3.39; O 2.64 1.24 1.92; Hf -1.65 1.08 2.94; O 2.86 0.52 -2.06; O -2.77 -1.75 -1.41"}, "cell 3": {"from_its_crystal_eV": -0.05, "charge_correction_in_that_eV": 0.36, "film's_bonds_changed": "none", "neighbours_Å": "O 1.94, O 1.96, O 2.02, O 2.06", "guest's_Bader_charge_e": 1.32, "cell's_moment_μB": 0, "atoms_within_3.6_Å_of_the_guest_xyz": "O 0.57 -1.35 -1.28; O 0.50 0.16 1.88; O -0.97 1.05 -1.43; O 1.22 1.64 -0.29; O -2.35 0.03 1.22; Hf 0.01 -0.04 -2.90; O 2.87 -1.05 0.47; Hf 1.55 2.18 1.76; Hf -1.22 -0.45 2.95; Hf -0.22 3.02 -1.11; O -1.49 -2.20 1.86; O 2.17 0.07 -2.61; O -1.63 -2.88 -0.84; Hf 2.62 -1.76 -1.38; Hf -2.95 -1.85 0.35; Hf 2.11 -1.09 2.57"}, "cell 4": {"from_its_crystal_eV": -1.19, "charge_correction_in_that_eV": 0.21, "film's_bonds_changed": {"broken": {"Hf–O": 15}, "made": {"Hf–O": 18}}, "neighbours_Å": "O 1.90, O 1.91, O 1.91, O 2.28", "guest's_Bader_charge_e": 1.35, "cell's_moment_μB": 0, "atoms_within_3.6_Å_of_the_guest_xyz": "O -1.09 1.22 -0.96; O 1.81 0.28 0.52; O -0.98 -1.58 0.46; O -0.40 -0.94 -2.03; Hf 2.96 -0.77 -0.77; O 1.72 -2.42 -1.24; Hf -1.54 -2.53 -1.32; Hf -1.23 0.58 -2.99; O 2.07 -0.21 -2.58; O 1.40 2.83 -1.05; O 1.82 -2.57 1.44; O -1.79 2.55 1.67; Hf 2.64 2.30 0.66"}}}}, "charges_with_no_value": {"+1": "In r²SCAN an electron lies in the film, away from the guest, in most or all of the cells."}, "doubts": ["Some of these results are doubtful; see the notes after them."], "notes_on_the_results": {"doubts": ["At charge 0 in cell 2, in r²SCAN, r²SCAN+rVV10, PBEsol and HSE06, an electron lies in the film, away from the guest.", "At charge 0 in cell 2, the film ends 0.40 eV lower in r²SCAN once the guest is taken out again, and that gain isn't counted.", "At charge +2 in cell 2, the film ends 0.64 eV lower in r²SCAN once the guest is taken out again, and that gain isn't counted."]}, "run_times": ["the guest's starting places, by geometry alone, 4 runs: 5 to 12 s each on 4 vCPUs (AMD EPYC 9755, Intel Xeon).", "relaxations with a learned potential, and not DFT, 24 runs (109 atoms): 3 to 19 s each on one shared H100.", "relaxations at each charge, in r²SCAN at the searches' cutoff, in our DFT code, 4 runs (109 atoms): 45 to 69 s each on one H100.", "relaxations at each charge, in r²SCAN at the searches' cutoff, in our DFT code, 11 runs (109 atoms): 152 to 794 s each on 4 vCPUs (AMD EPYC 9755).", "relaxations of the film with the guest taken out, in r²SCAN at the searches' cutoff, in our DFT code, 9 runs (108 atoms): 163 to 465 s each on 4 vCPUs (AMD EPYC 9755).", "single points in r²SCAN, with the search for lower states, in our DFT code, 7 runs (108 atoms): 96 to 356 s each on 8 vCPUs (AMD EPYC 9755).", "single points in r²SCAN, then r²SCAN+rVV10, then PBEsol, with the search for lower states, in our DFT code, 12 runs (108 to 109 atoms): 116 to 450 s each on 8 vCPUs (AMD EPYC, AMD EPYC 9755).", "single points in HSE06, then DD-PBE0, with the search for lower states, in our DFT code, 4 runs (108 atoms): 16 to 25 s each on one H200.", "single points in HSE06, then DD-PBE0, with the search for lower states, in our DFT code, 8 runs (109 atoms): 17 to 23 s each on one H100.", "the free atom in r²SCAN, in our DFT code (1 atoms): 19 s on 8 vCPUs (AMD EPYC).", "the free atom in r²SCAN+rVV10, in our DFT code (1 atoms): 18 s on 8 vCPUs (AMD EPYC).", "the free atom in PBEsol, in our DFT code (1 atoms): 8 s on 8 vCPUs (AMD EPYC).", "the free atom in HSE06, in our DFT code (1 atoms): 29 s on 8 vCPUs (AMD EPYC).", "the free atom in DD-PBE0, in our DFT code (1 atoms): 77 s on 8 vCPUs (Intel Xeon).", "the guest's own crystal, relaxed in r²SCAN, in our DFT code (2 atoms): 11 s on 8 vCPUs (AMD EPYC).", "the guest's own crystal, relaxed in r²SCAN+rVV10, in our DFT code (2 atoms): 12 s on 8 vCPUs (AMD EPYC).", "the guest's own crystal, relaxed in PBEsol, in our DFT code (2 atoms): 8 s on 8 vCPUs (AMD EPYC)."]}